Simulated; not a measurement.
{"film": "amorphous InGaZnO₄ of low density (5.24 g/cm³)", "defect": "an oxygen vacancy", "method": "Plane-wave PAW DFT in VASP 6.6.1, with the potentials In_d, Ga_d_GW, Zn, O and H, at 450 eV, in a periodic amorphous cell of about 72 metal atoms, made self-consistent at the one k-point (¼, ¼, ¼). Each run begins with a rough one in PBEsol, which in a charged cell gives a BRMIX warning, as it starts from neutral atoms. Every run is a single point at a structure that r²SCAN relaxed in our DFT code, in a cell that a learned potential had quenched. A defect's structure is a minimum from a search about one site. It needn't be the lowest there, nor its charge the stable one. The cell has one defect for about 100 O, and a uniform background cancels any charge. Its O are matched to the perfect film's by the least movement, which also names any vacant site, and a distance from the defect is from the nearest of that site and its H. r²SCAN and LAK are meta-GGAs, and HSE06 is a screened hybrid. A hyperfine coupling, as ESR or ENDOR sees it, is between the cell's one unpaired electron and a nucleus, with the atoms at rest, scalar relativity and no spin–orbit coupling. It has an isotropic (Fermi contact) part and a dipolar one, and its principal values include both. The core's polarisation is included for O, and left out for the metals. The nuclear g-factors are 5.586 for ¹H, −0.758 for ¹⁷O, 1.231 for ¹¹⁵In, 1.344 for ⁶⁹Ga and 0.350 for ⁶⁷Zn, from PySCF's table. An atom's spin is that within its own sphere, so the atoms' spins add up to less than one, and H's small sphere holds only about 37% of a neutral H atom's. The spread is the share of the atoms over which the spin lies, by the participation ratio of their spins' sizes. The pattern's standard deviation is that in field of all the ESR lines together, resolved splittings included, from the couplings of all the cell's In, Ga and H, taken as those isotopes, over all directions, at a g of 2 and in a much greater field. It isn't one line's width, and where one nucleus gives most of it, ESR may see separate lines. In, Ga and Zn count as bonded to O within 2.65, 2.35 and 2.5 Å, and to H within 2.45, 2.2 and 2.25, and H to O within 1.3.", "film's_making": "The film is modelled by 8 cubic, periodic and stoichiometric cells of 168 atoms, with no surface and no hydrogen of their own. A learned potential cooled each from a melt, at 10 K/ps from 1,900 to 700 K, in a swollen box that it then released, which left it less dense, with wider voids. r²SCAN relaxed the cells to zero pressure, though a cube keeps a shear stress of about 1 GPa, and aged them: it put a vacancy (neutral, and +2) or a proton at each O, or a hydride beside each metal atom, relaxed, undid that and relaxed again, and kept any form that was over 0.04 eV lower with no O–O or metal–metal bond. A wider search can still find lower ones. A sputtered or ALD film isn't made so, and its structure may differ.", "known_errors": "Such a form is almost never the stable one, and many sites have none. Of about 2,100, 99% lay over the mean of the two neighbouring charges in HSE06, and a neutral H atom by 1.7 to 3.2 eV. In eight small radicals in r²SCAN, each element's largest principal values were on average within 3% of those of PySCF with all electrons. In another, whose spin lies in a p orbital of O, r²SCAN's isotropic part there was 50% too large, and HSE06's 4%. At a Zn with spin in its d shell, the core's term that is left out can exceed the isotropic coupling. In six defects' cells in r²SCAN, four k-points moved the largest isotropic coupling by at most 3%, though in three the gap closed, so a larger cell, which wasn't tried, might not hold the electron so. LAK's and HSE06's values are at r²SCAN's structure, and would differ at their own. No second code has repeated a film.", "lab_check": "Against the largest principal values at ten nuclei, of interstitial Zn in ZnSe, H in CaF₂, muonium in MgO and the radicals ZnH, GaO and InO, HSE06's median miss was 5%, with eight within 30%, which passes our bars of 15% and three quarters. r²SCAN's was 5%, and LAK's 6%. But the only Ga and In among them, in GaO and InO, were 46 and 68% too small in HSE06, 30 and 44% in r²SCAN, and 10 and 12% in LAK. We found no measured coupling of a vacancy, or in a film.", "series": "Hyperfine couplings: oxygen vacancies in amorphous InGaZnO₄ of low density (5.24 g/cm³)", "cell": {"name": "cell 7, site 142", "atoms_with_no_defect": "In24 Ga24 Zn24 O96", "side_Å": 13.43, "film's_density_g/cm³": 5.24}, "charge": "+1", "metals_about_the_vacant_site_in_the_perfect_film": "Ga2Zn2", "about_this_form": ["A wider search in r²SCAN has since found a lower form at this site and charge."], "electrons": "one more than O²⁻, OH⁻, H⁻ and H₂ need", "spin's_spread": {"r²SCAN": 0.049, "LAK": 0.051, "HSE06": 0.044}, "atom_with_the_most_spin_in_its_sphere": {"r²SCAN": "Ga 41", "LAK": "Ga 41", "HSE06": "Ga 41"}, "nuclei,_which_are_any_H_and_the_atoms_with_the_most_spin_or_contact_density": [{"nucleus": "⁶⁹Ga of atom 41", "neighbours": "O at 1.81, 1.82 and 1.85 Å; nearest metal Ga at 3.12 Å", "from_the_defect_Å": 1.74, "in_the_perfect_film": "O at 1.82, 1.82, 1.85 and 1.86 Å; nearest metal Ga at 3.09 Å", "moved_from_there_Å": 0.14, "spin_in_s,_p_and_d": {"r²SCAN": "0.054 0.080 0.013", "LAK": "0.053 0.075 0.012", "HSE06": "0.055 0.082 0.014"}, "isotropic_coupling_MHz": {"r²SCAN": 1016, "LAK": 1008, "HSE06": 1016}, "principal_values_MHz": {"r²SCAN": [960, 964, 1125], "LAK": [949, 952, 1122], "HSE06": [958, 962, 1128]}}, {"nucleus": "⁶⁹Ga of atom 37", "neighbours": "O at 1.81, 1.82 and 1.85 Å; nearest metal Zn at 3.05 Å", "from_the_defect_Å": 1.92, "in_the_perfect_film": "O at 1.83, 1.85, 1.85 and 1.90 Å; nearest metal Zn at 2.85 Å", "moved_from_there_Å": 0.12, "spin_in_s,_p_and_d": {"r²SCAN": "0.030 0.051 0.015", "LAK": "0.028 0.047 0.014", "HSE06": "0.031 0.054 0.016"}, "isotropic_coupling_MHz": {"r²SCAN": 571, "LAK": 538, "HSE06": 563}, "principal_values_MHz": {"r²SCAN": [530, 534, 649], "LAK": [495, 498, 620], "HSE06": [521, 525, 643]}}, {"nucleus": "¹⁷O of atom 166", "neighbours_(and_how_many_O_each_metal_has)": "Ga at 1.82 Å (3 O), Zn at 1.86 Å (3 O), In at 2.26 Å (5 O)", "from_the_defect_Å": 2.61, "in_the_perfect_film": "Ga at 1.85 Å (4 O), Zn at 1.89 Å (4 O), In at 2.16 Å (5 O)", "moved_from_there_Å": 0.12, "spin_in_s,_p_and_d": {"r²SCAN": "0.004 0.057 0.000", "LAK": "0.004 0.061 0.000", "HSE06": "0.004 0.055 0.000"}, "isotropic_coupling_MHz": {"r²SCAN": -35.1, "LAK": -36.7, "HSE06": -33.5}, "principal_values_MHz": {"r²SCAN": [-23.5, -23.8, -57.9], "LAK": [-25.4, -25.7, -58.9], "HSE06": [-22.2, -22.6, -55.9]}}, {"nucleus": "¹⁷O of atom 129", "neighbours_(and_how_many_O_each_metal_has)": "Ga at 1.81 Å (3 O), In at 2.15 Å (5 O), In at 2.18 Å (5 O)", "from_the_defect_Å": 2.79, "in_the_perfect_film": "Ga at 1.82 Å (4 O), In at 2.12 Å (5 O), In at 2.13 Å (5 O)", "moved_from_there_Å": 0.15, "spin_in_s,_p_and_d": {"r²SCAN": "0.005 0.055 0.000", "LAK": "0.006 0.059 0.000", "HSE06": "0.006 0.053 0.000"}, "isotropic_coupling_MHz": {"r²SCAN": -47.9, "LAK": -50.0, "HSE06": -46.5}, "principal_values_MHz": {"r²SCAN": [-36.5, -37.0, -70.0], "LAK": [-38.9, -39.3, -71.9], "HSE06": [-35.4, -35.9, -68.1]}}, {"nucleus": "¹¹⁵In of atom 15", "neighbours": "O at 2.01, 2.06, 2.06 and 2.15 Å; nearest metal Zn at 3.00 Å", "from_the_defect_Å": 5.1, "in_the_perfect_film": "O at 2.02, 2.05, 2.07 and 2.15 Å; nearest metal Zn at 2.96 Å", "moved_from_there_Å": 0.09, "spin_in_s,_p_and_d": {"r²SCAN": "0.005 0.005 0.001", "LAK": "0.005 0.005 0.001", "HSE06": "0.005 0.005 0.001"}, "isotropic_coupling_MHz": {"r²SCAN": 164, "LAK": 146, "HSE06": 148}, "principal_values_MHz": {"r²SCAN": [157, 158, 175], "LAK": [140, 141, 158], "HSE06": [142, 142, 160]}}, {"nucleus": "¹¹⁵In of atom 1", "neighbours": "O at 1.98, 2.06, 2.11 and 2.20 Å; nearest metal Ga at 3.34 Å", "from_the_defect_Å": 4.55, "in_the_perfect_film": "O at 1.97, 2.05, 2.11 and 2.21 Å; nearest metal Ga at 3.30 Å", "moved_from_there_Å": 0.04, "spin_in_s,_p_and_d": {"r²SCAN": "0.003 0.001 0.000", "LAK": "0.002 0.001 0.000", "HSE06": "0.003 0.002 0.000"}, "isotropic_coupling_MHz": {"r²SCAN": 78.5, "LAK": 63.4, "HSE06": 75.1}, "principal_values_MHz": {"r²SCAN": [75.7, 76.4, 83.5], "LAK": [60.5, 61.4, 68.4], "HSE06": [72.2, 72.7, 80.2]}}], "ESR_pattern's_standard_deviation_mT": {"whole": {"r²SCAN": 51.2, "LAK": 49.3, "HSE06": 50.2}, "without_the_nucleus_that_adds_most": {"r²SCAN": 31.0, "LAK": 28.3, "HSE06": 29.5}}, "run_times": ["r²SCAN single point with spin, and hyperfine couplings, in VASP (167 atoms): 1,382 s on 16 vCPUs (Intel Xeon).", "LAK single point with spin, and hyperfine couplings, in VASP (167 atoms): 1,649 s on 16 vCPUs (Intel Xeon).", "HSE06 single point with spin, and hyperfine couplings, in VASP (167 atoms): 3,794 s on 32 vCPUs (AMD EPYC)."]}